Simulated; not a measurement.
{"material": "amorphous BTmO₃ on GaN", "family": "amorphous insulators on GaN and silicon carbide", "design": {"channel": "GaN", "host": "B", "guest": "Tm", "share": 0.5, "nitrogen": 0}, "what": "one periodic stack of amorphous BTmO₃ and GaN(0001), with two interfaces", "formula": "Ga120Tm24B24H18N120O81", "method": "Quenched from the melt with the learned potential PET-MAD, and partly relaxed in r²SCAN (our DFT code) with the channel's inner planes held. The barriers use this stack's line-up, HSE06 edges for the channel, and dielectric-dependent PBE0 edges for the vibrating glass. The channel is two mirrored halves, whose backs are capped with hydrogen and face each other across a gap.", "check_against_measurements": {"summary": "Barriers for holes were compared with 18 photoemission values from three groups, mostly of simple oxides on GaN. A change of insulator within one group's values was 0.63 eV off, against 1.03 eV for predicting no change, but among the metal oxides alone it was hardly better than predicting no change. Barriers for electrons failed the same check (1.6 eV off, no better than no change), and oxynitrides, the interface's own dipole and the other properties are unchecked.", "properties": {"barrier for holes": {"bar": "missed, with an error in a change of 0.63 eV, where 0.5 was allowed and predicting no change gives 1.03", "least_change_taken_as_resolved": "0.65 eV"}}, "failed": {"barrier for electrons": "an error in a change of 1.63 eV, against a bar of 0.50 and 1.60 for predicting no change"}}, "known_limit": "Against 12 measured cases on GaN and SiC, ten of this method's conduction edges were within about 0.8 eV, as often high as low. MgO's was about 3 eV too low, and that of an oxide of Al and Ti 1.5 eV too high. So a change in the barrier for electrons between insulators was no better than predicting none. Where our DFT code holds a lanthanide's 4f shell in the core, it uses pslibrary's PAW files with an added f projector. That projector was set by agreement with VASP, so a repeat in VASP isn't wholly independent.", "caveats": ["The learned potential treated Tm as Lu. DFT has Tm with its 4f shell in the core, so the edges leave out any 4f levels.", "By our own rule, a cell is partly crystallised if its cations' strongest Bragg peak is over half a perfect crystal's. Glassy ones have 0.15 to 0.4 of it, and some lie between.", "The hybrid's gaps of these glasses can miss those of real films by about 2 eV either way. Silica's is 9.9 eV against a measured 8.9 (Afanas'ev and Stesmans, 2000), and MgO's barriers on GaN are 2.3 eV for holes and 0.1 for electrons, against a measured 1.2 and 2.8 (Supardan and colleagues, 2019)."], "quench_ps": 14.1, "partly_crystallised": false, "strongest_bragg_peak_of_the_cations": 0.241, "barriers_ev": {"electrons": 3.231, "holes": 1.067}, "r2scan_gap_at_one_k_point_ev": 2.059, "largest_force_left_ev_angstrom": 0.091, "structure_from_learned_potential": {"lattice_angstrom": [[9.567, 5.524, 0.0], [-9.567, 5.524, 0.0], [0.0, 0.0, 45.206]], "sites_fractional": [["Ga", 0.0058, 0.4951, 0.6156], ["Ga", 0.1675, 0.8339, 0.6156], ["Ga", 0.0022, 0.0027, 0.6213], ["Ga", 0.1628, 0.3389, 0.6196], ["Ga", 0.3365, 0.666, 0.6224], ["Ga", 0.3326, 0.167, 0.6221], ["Ga", 0.502, 0.4987, 0.6193], ["Ga", 0.6709, 0.8278, 0.6213], ["Ga", 0.4926, 0.9961, 0.62], ["Ga", 0.6609, 0.3289, 0.6226], ["Ga", 0.8329, 0.6658, 0.6185], ["Ga", 0.8284, 0.1624, 0.6207], ["N", 0.1697, 0.6643, 0.6058], ["N", 0.3321, 0.0017, 0.6044], ["N", 0.1654, 0.1711, 0.6077], ["N", 0.3356, 0.5008, 0.6061], ["N", 0.5032, 0.832, 0.6082], ["N", 0.4988, 0.3311, 0.606], ["N", 0.6674, 0.6638, 0.6049], ["N", 0.8341, 0.9988, 0.6072], ["N", 0.6619, 0.1623, 0.6074], ["N", 0.8358, 0.4972, 0.6079], ["N", 0.9992, 0.8352, 0.6059], ["N", 0.9914, 0.3249, 0.6044], ["Ga", 0.1683, 0.6665, 0.5622], ["Ga", 0.3345, 0.0019, 0.5622], ["Ga", 0.1672, 0.1673, 0.5638], ["Ga", 0.3341, 0.5004, 0.5632], ["Ga", 0.5006, 0.833, 0.564], ["Ga", 0.4996, 0.3327, 0.5634], ["Ga", 0.666, 0.6663, 0.5625], ["Ga", 0.8335, 0.9998, 0.5636], ["Ga", 0.6659, 0.1663, 0.5638], ["Ga", 0.8322, 0.4988, 0.5632], ["Ga", 0.9994, 0.8342, 0.5626], ["Ga", 0.9988, 0.331, 0.5618], ["N", 0.0, 0.5, 0.5491], ["N", 0.1667, 0.8333, 0.5491], ["N", 0.0, 0.0, 0.5491], ["N", 0.1667, 0.3333, 0.5491], ["N", 0.3333, 0.6667, 0.5491], ["N", 0.3333, 0.1667, 0.5491], ["N", 0.5, 0.5, 0.5491], ["N", 0.6667, 0.8333, 0.5491], ["N", 0.5, 0.0, 0.5491], ["N", 0.6667, 0.3333, 0.5491], ["N", 0.8333, 0.6667, 0.5491], ["N", 0.8333, 0.1667, 0.5491], ["Ga", 0.0, 0.5, 0.5058], ["Ga", 0.1667, 0.8333, 0.5058], ["Ga", 0.0, 0.0, 0.5058], ["Ga", 0.1667, 0.3333, 0.5058], ["Ga", 0.3333, 0.6667, 0.5058], ["Ga", 0.3333, 0.1667, 0.5058], ["Ga", 0.5, 0.5, 0.5058], ["Ga", 0.6667, 0.8333, 0.5058], ["Ga", 0.5, 0.0, 0.5058], ["Ga", 0.6667, 0.3333, 0.5058], ["Ga", 0.8333, 0.6667, 0.5058], ["Ga", 0.8333, 0.1667, 0.5058], ["N", 0.1667, 0.6667, 0.4916], ["N", 0.3333, 1.0, 0.4916], ["N", 0.1667, 0.1667, 0.4916], ["N", 0.3333, 0.5, 0.4916], ["N", 0.5, 0.8333, 0.4916], ["N", 0.5, 0.3333, 0.4916], ["N", 0.6667, 0.6667, 0.4916], ["N", 0.8333, 1.0, 0.4916], ["N", 0.6667, 0.1667, 0.4916], ["N", 0.8333, 0.5, 0.4916], ["N", 0.0, 0.8333, 0.4916], ["N", 1.0, 0.3333, 0.4916], ["Ga", 0.1667, 0.6667, 0.4483], ["Ga", 0.3333, 1.0, 0.4483], ["Ga", 0.1667, 0.1667, 0.4483], ["Ga", 0.3333, 0.5, 0.4483], ["Ga", 0.5, 0.8333, 0.4483], ["Ga", 0.5, 0.3333, 0.4483], ["Ga", 0.6667, 0.6667, 0.4483], ["Ga", 0.8333, 1.0, 0.4483], ["Ga", 0.6667, 0.1667, 0.4483], ["Ga", 0.8333, 0.5, 0.4483], ["Ga", 0.0, 0.8333, 0.4483], ["Ga", 1.0, 0.3333, 0.4483], ["N", 0.0, 0.5, 0.4341], ["N", 0.1667, 0.8333, 0.4341], ["N", 0.0, 0.0, 0.4341], ["N", 0.1667, 0.3333, 0.4341], ["N", 0.3333, 0.6667, 0.4341], ["N", 0.3333, 0.1667, 0.4341], ["N", 0.5, 0.5, 0.4341], ["N", 0.6667, 0.8333, 0.4341], ["N", 0.5, 0.0, 0.4341], ["N", 0.6667, 0.3333, 0.4341], ["N", 0.8333, 0.6667, 0.4341], ["N", 0.8333, 0.1667, 0.4341], ["Ga", 0.0, 0.5, 0.3909], ["Ga", 0.1667, 0.8333, 0.3909], ["Ga", 0.0, 0.0, 0.3909], ["Ga", 0.1667, 0.3333, 0.3909], ["Ga", 0.3333, 0.6667, 0.3909], ["Ga", 0.3333, 0.1667, 0.3909], ["Ga", 0.5, 0.5, 0.3909], ["Ga", 0.6667, 0.8333, 0.3909], ["Ga", 0.5, 0.0, 0.3909], ["Ga", 0.6667, 0.3333, 0.3909], ["Ga", 0.8333, 0.6667, 0.3909], ["Ga", 0.8333, 0.1667, 0.3909], ["N", 0.1667, 0.6667, 0.3767], ["N", 0.3333, 1.0, 0.3767], ["N", 0.1667, 0.1667, 0.3767], ["N", 0.3333, 0.5, 0.3767], ["N", 0.5, 0.8333, 0.3767], ["N", 0.5, 0.3333, 0.3767], ["N", 0.6667, 0.6667, 0.3767], ["N", 0.8333, 1.0, 0.3767], ["N", 0.6667, 0.1667, 0.3767], ["N", 0.8333, 0.5, 0.3767], ["N", 0.0, 0.8333, 0.3767], ["N", 1.0, 0.3333, 0.3767], ["H", 0.3333, 1.0, 0.3541], ["H", 0.1667, 0.1667, 0.3541], ["H", 0.3333, 0.5, 0.3541], ["H", 0.5, 0.8333, 0.3541], ["H", 0.6667, 0.6667, 0.3541], ["H", 0.6667, 0.1667, 0.3541], ["H", 0.8333, 0.5, 0.3541], ["H", 0.0, 0.8333, 0.3541], ["H", 1.0, 0.3333, 0.3541], ["Ga", 0.9949, 0.4997, 0.0029], ["Ga", 0.1628, 0.8315, 0.0012], ["Ga", 0.0002, 0.9997, 0.9985], ["Ga", 0.1671, 0.3319, 0.9965], ["Ga", 0.3307, 0.6741, 0.0021], ["Ga", 0.331, 0.1655, 0.9981], ["Ga", 0.4936, 0.4985, 0.0016], ["Ga", 0.6631, 0.835, 0.0002], ["Ga", 0.5009, 0.0011, 0.0013], ["Ga", 0.6625, 0.3309, 0.0032], ["Ga", 0.8328, 0.6615, 0.0014], ["Ga", 0.8356, 0.167, 0.9993], ["N", 0.1608, 0.665, 0.0156], ["N", 0.3317, 0.9987, 0.0134], ["N", 0.1664, 0.1672, 0.0137], ["N", 0.3297, 0.5034, 0.0142], ["N", 0.5005, 0.8359, 0.0158], ["N", 0.4965, 0.3336, 0.0146], ["N", 0.666, 0.666, 0.0129], ["N", 0.8332, 0.9997, 0.0131], ["N", 0.6685, 0.1661, 0.0158], ["N", 0.8283, 0.4967, 0.0161], ["N", 0.9965, 0.8318, 0.0139], ["N", 0.0019, 0.3351, 0.0129], ["Ga", 0.1662, 0.6667, 0.0584], ["Ga", 0.3335, 0.0006, 0.0571], ["Ga", 0.167, 0.1672, 0.0566], ["Ga", 0.332, 0.4997, 0.0574], ["Ga", 0.5006, 0.8341, 0.0583], ["Ga", 0.4988, 0.3328, 0.0577], ["Ga", 0.6666, 0.6668, 0.0572], ["Ga", 0.8339, 0.0005, 0.0569], ["Ga", 0.6674, 0.1662, 0.0582], ["Ga", 0.8327, 0.4996, 0.0587], ["Ga", 0.9998, 0.834, 0.0574], ["Ga", 0.001, 0.3329, 0.0569], ["N", 0.0, 0.5, 0.0716], ["N", 0.1667, 0.8333, 0.0716], ["N", 0.0, 0.0, 0.0716], ["N", 0.1667, 0.3333, 0.0716], ["N", 0.3333, 0.6667, 0.0716], ["N", 0.3333, 0.1667, 0.0716], ["N", 0.5, 0.5, 0.0716], ["N", 0.6667, 0.8333, 0.0716], ["N", 0.5, 0.0, 0.0716], ["N", 0.6667, 0.3333, 0.0716], ["N", 0.8333, 0.6667, 0.0716], ["N", 0.8333, 0.1667, 0.0716], ["Ga", 0.0, 0.5, 0.1149], ["Ga", 0.1667, 0.8333, 0.1149], ["Ga", 0.0, 0.0, 0.1149], ["Ga", 0.1667, 0.3333, 0.1149], ["Ga", 0.3333, 0.6667, 0.1149], ["Ga", 0.3333, 0.1667, 0.1149], ["Ga", 0.5, 0.5, 0.1149], ["Ga", 0.6667, 0.8333, 0.1149], ["Ga", 0.5, 0.0, 0.1149], ["Ga", 0.6667, 0.3333, 0.1149], ["Ga", 0.8333, 0.6667, 0.1149], ["Ga", 0.8333, 0.1667, 0.1149], ["N", 0.1667, 0.6667, 0.1291], ["N", 0.3333, 1.0, 0.1291], ["N", 0.1667, 0.1667, 0.1291], ["N", 0.3333, 0.5, 0.1291], ["N", 0.5, 0.8333, 0.1291], ["N", 0.5, 0.3333, 0.1291], ["N", 0.6667, 0.6667, 0.1291], ["N", 0.8333, 1.0, 0.1291], ["N", 0.6667, 0.1667, 0.1291], ["N", 0.8333, 0.5, 0.1291], ["N", 0.0, 0.8333, 0.1291], ["N", 1.0, 0.3333, 0.1291], ["Ga", 0.1667, 0.6667, 0.1724], ["Ga", 0.3333, 1.0, 0.1724], ["Ga", 0.1667, 0.1667, 0.1724], ["Ga", 0.3333, 0.5, 0.1724], ["Ga", 0.5, 0.8333, 0.1724], ["Ga", 0.5, 0.3333, 0.1724], ["Ga", 0.6667, 0.6667, 0.1724], ["Ga", 0.8333, 1.0, 0.1724], ["Ga", 0.6667, 0.1667, 0.1724], ["Ga", 0.8333, 0.5, 0.1724], ["Ga", 0.0, 0.8333, 0.1724], ["Ga", 1.0, 0.3333, 0.1724], ["N", 0.0, 0.5, 0.1865], ["N", 0.1667, 0.8333, 0.1865], ["N", 0.0, 0.0, 0.1865], ["N", 0.1667, 0.3333, 0.1865], ["N", 0.3333, 0.6667, 0.1865], ["N", 0.3333, 0.1667, 0.1865], ["N", 0.5, 0.5, 0.1865], ["N", 0.6667, 0.8333, 0.1865], ["N", 0.5, 0.0, 0.1865], ["N", 0.6667, 0.3333, 0.1865], ["N", 0.8333, 0.6667, 0.1865], ["N", 0.8333, 0.1667, 0.1865], ["Ga", 0.0, 0.5, 0.2298], ["Ga", 0.1667, 0.8333, 0.2298], ["Ga", 0.0, 0.0, 0.2298], ["Ga", 0.1667, 0.3333, 0.2298], ["Ga", 0.3333, 0.6667, 0.2298], ["Ga", 0.3333, 0.1667, 0.2298], ["Ga", 0.5, 0.5, 0.2298], ["Ga", 0.6667, 0.8333, 0.2298], ["Ga", 0.5, 0.0, 0.2298], ["Ga", 0.6667, 0.3333, 0.2298], ["Ga", 0.8333, 0.6667, 0.2298], ["Ga", 0.8333, 0.1667, 0.2298], ["N", 0.1667, 0.6667, 0.244], ["N", 0.3333, 1.0, 0.244], ["N", 0.1667, 0.1667, 0.244], ["N", 0.3333, 0.5, 0.244], ["N", 0.5, 0.8333, 0.244], ["N", 0.5, 0.3333, 0.244], ["N", 0.6667, 0.6667, 0.244], ["N", 0.8333, 1.0, 0.244], ["N", 0.6667, 0.1667, 0.244], ["N", 0.8333, 0.5, 0.244], ["N", 0.0, 0.8333, 0.244], ["N", 1.0, 0.3333, 0.244], ["H", 0.3333, 1.0, 0.2665], ["H", 0.1667, 0.1667, 0.2665], ["H", 0.3333, 0.5, 0.2665], ["H", 0.5, 0.8333, 0.2665], ["H", 0.6667, 0.6667, 0.2665], ["H", 0.6667, 0.1667, 0.2665], ["H", 0.8333, 0.5, 0.2665], ["H", 0.0, 0.8333, 0.2665], ["H", 1.0, 0.3333, 0.2665], ["Tm", 0.4817, 0.6107, 0.8799], ["O", 0.7135, 0.8176, 0.6604], ["B", 0.444, 0.8729, 0.8374], ["O", 0.415, 0.4989, 0.8329], ["O", 0.1383, 0.426, 0.6533], ["Tm", 0.3966, 0.8262, 0.7265], ["O", 0.4849, 0.3784, 0.7021], ["Tm", 0.762, 0.5082, 0.8833], ["O", 0.3729, 0.951, 0.7593], ["O", 0.8559, 0.7601, 0.9009], ["O", 0.5499, 0.0465, 0.9604], ["Tm", 0.4932, 0.4106, 0.7497], ["O", 0.2621, 0.5326, 0.8641], ["O", 0.6465, 0.8331, 0.9601], ["O", 0.6293, 0.2885, 0.9028], ["B", 0.8846, 0.1717, 0.6867], ["O", 0.4052, 0.6092, 0.9243], ["O", 0.8195, 0.7753, 0.7025], ["O", 0.4212, 0.6215, 0.7339], ["O", 0.6361, 0.8111, 0.8999], ["O", 0.9245, 0.5728, 0.9171], ["O", 0.1585, 0.1424, 0.8407], ["Tm", 0.3003, 0.2736, 0.808], ["O", 0.893, 0.1869, 0.8489], ["B", 0.2551, 0.7851, 0.9479], ["O", 0.4746, 0.4998, 0.9596], ["O", 0.8246, 0.168, 0.6613], ["O", 0.7507, 0.4646, 0.8341], ["Tm", 0.8102, 0.7482, 0.75], ["O", 0.8492, 0.6952, 0.7946], ["B", 0.0446, 0.0736, 0.6885], ["Tm", 0.5857, 0.223, 0.8145], ["Tm", 0.0747, 0.8284, 0.9139], ["O", 0.1484, 0.8, 0.9601], ["O", 0.4374, 0.9697, 0.66], ["O", 0.6925, 0.2818, 0.7154], ["B", 0.3023, 0.5228, 0.836], ["O", 0.5279, 0.3766, 0.7967], ["O", 0.589, 0.6441, 0.771], ["Tm", 0.5148, 0.8707, 0.9287], ["O", 0.2918, 0.3742, 0.7673], ["O", 0.5484, 0.9874, 0.8233], ["O", 0.0919, 0.1587, 0.9187], ["O", 0.7144, 0.6747, 0.8585], ["B", 0.3041, 0.906, 0.6707], ["Tm", 0.149, 0.6419, 0.8505], ["O", 0.5976, 0.5199, 0.9059], ["O", 0.1925, 0.0325, 0.8954], ["O", 0.1787, 0.8275, 0.6562], ["O", 0.0137, 0.1795, 0.6917], ["O", 0.8811, 0.9266, 0.864], ["O", 0.009, 0.3718, 0.764], ["O", 0.6496, 0.3241, 0.6623], ["O", 0.0971, 0.1, 0.781], ["O", 0.9411, 0.317, 0.8938], ["B", 0.9065, 0.5634, 0.9467], ["O", 0.8383, 0.6821, 0.6598], ["O", 0.31, 0.8466, 0.8377], ["O", 0.4826, 0.7922, 0.854], ["O", 0.3128, 0.4313, 0.6842], ["Tm", 0.6916, 0.7014, 0.934], ["O", 0.2818, 0.8111, 0.9188], ["O", 0.9885, 0.6042, 0.8148], ["B", 0.4418, 0.4407, 0.6814], ["Tm", 0.0454, 0.837, 0.692], ["Tm", 0.2223, 0.5193, 0.7659], ["Tm", 0.0048, 0.3398, 0.9363], ["Tm", 0.696, 0.9743, 0.8615], ["O", 0.6454, 0.1968, 0.8576], ["O", 0.9402, 0.4312, 0.8504], ["B", 0.6939, 0.1614, 0.7159], ["O", 0.4234, 0.1754, 0.7452], ["Tm", 0.982, 0.1356, 0.7469], ["O", 0.2333, 0.5423, 0.813], ["O", 0.0215, 0.1878, 0.9654], ["O", 0.7398, 0.9064, 0.818], ["O", 0.8253, 0.1669, 0.7141], ["O", 0.0093, 0.9723, 0.9563], ["O", 0.0788, 0.7681, 0.8701], ["O", 0.6446, 0.2959, 0.962], ["O", 0.325, 0.1504, 0.6614], ["O", 0.9688, 0.4979, 0.9615], ["O", 0.8729, 0.165, 0.7877], ["B", 0.626, 0.1789, 0.887], ["O", 0.8363, 0.3538, 0.8012], ["B", 0.0667, 0.6809, 0.7318], ["Tm", 0.4807, 0.3157, 0.9304], ["O", 0.6099, 0.0558, 0.8991], ["B", 0.972, 0.7162, 0.806], ["B", 0.9081, 0.3029, 0.7847], ["O", 0.3377, 0.6463, 0.6637], ["B", 0.2637, 0.5043, 0.6682], ["O", 0.8058, 0.9409, 0.7534], ["B", 0.4726, 0.0929, 0.7581], ["B", 0.9219, 0.3044, 0.8642], ["B", 0.7794, 0.7589, 0.6736], ["B", 0.364, 0.5154, 0.9466], ["O", 0.5736, 0.0353, 0.7158], ["O", 0.3236, 0.2818, 0.8989], ["O", 0.7972, 0.1998, 0.9585], ["O", 0.0471, 0.7905, 0.7432], ["Tm", 0.9564, 0.0619, 0.8224], ["O", 0.2285, 0.4399, 0.9571], ["O", 0.343, 0.7582, 0.9648], ["Tm", 0.2055, 0.9759, 0.8479], ["O", 0.0215, 0.9953, 0.6632], ["Tm", 0.1995, 0.9806, 0.7712], ["Tm", 0.7542, 0.4846, 0.6966], ["Tm", 0.4743, 0.1721, 0.6919], ["B", 0.2061, 0.1597, 0.9032], ["B", 0.5032, 0.6853, 0.7579], ["O", 0.835, 0.6262, 0.9598], ["O", 0.1778, 0.6669, 0.7405], ["B", 0.8729, 0.46, 0.8242], ["O", 0.4803, 0.787, 0.7693], ["O", 0.0828, 0.8495, 0.8084], ["Tm", 0.6645, 0.9741, 0.7839], ["O", 0.5976, 0.1403, 0.7722], ["O", 0.9844, 0.6176, 0.7074], ["O", 0.5316, 0.5137, 0.6593], ["O", 0.2854, 0.9159, 0.7005], ["O", 0.7082, 0.5349, 0.7379], ["B", 0.0451, 0.1026, 0.9463], ["Tm", 0.6453, 0.584, 0.8147], ["B", 0.6633, 0.1818, 0.9583], ["O", 0.0813, 0.0339, 0.714], ["O", 0.3264, 0.1771, 0.9589], ["O", 0.3474, 0.1049, 0.8097], ["B", 0.8178, 0.7948, 0.8739]]}, "structure_after_r2scan": {"lattice_angstrom": [[9.567, 5.524, 0.0], [-9.567, 5.524, 0.0], [0.0, 0.0, 45.206]], "sites_fractional": [["Ga", 0.0143, 0.4946, 0.6192], ["Ga", 0.1679, 0.8344, 0.6155], ["Ga", 0.0035, 0.0044, 0.6214], ["Ga", 0.1609, 0.3398, 0.619], ["Ga", 0.3387, 0.6711, 0.6215], ["Ga", 0.3336, 0.1675, 0.6216], ["Ga", 0.5017, 0.4989, 0.6199], ["Ga", 0.672, 0.8285, 0.6214], ["Ga", 0.4936, 0.9977, 0.62], ["Ga", 0.6627, 0.3307, 0.6227], ["Ga", 0.8341, 0.6658, 0.6191], ["Ga", 0.8289, 0.1627, 0.6205], ["N", 0.171, 0.6659, 0.6056], ["N", 0.3328, 0.002, 0.6041], ["N", 0.1662, 0.173, 0.6076], ["N", 0.3345, 0.5018, 0.6065], ["N", 0.5059, 0.8344, 0.6078], ["N", 0.5001, 0.3327, 0.6059], ["N", 0.6679, 0.6634, 0.6052], ["N", 0.8349, 0.999, 0.6072], ["N", 0.6627, 0.1635, 0.6073], ["N", 0.8413, 0.4985, 0.609], ["N", 0.9997, 0.8363, 0.606], ["N", 0.9908, 0.3239, 0.6038], ["Ga", 0.1675, 0.6659, 0.5625], ["Ga", 0.3345, 0.0018, 0.5622], ["Ga", 0.167, 0.1677, 0.5639], ["Ga", 0.3341, 0.5004, 0.5634], ["Ga", 0.501, 0.8335, 0.5639], ["Ga", 0.4999, 0.3331, 0.5635], ["Ga", 0.6662, 0.6662, 0.5628], ["Ga", 0.8337, 0.0, 0.5638], ["Ga", 0.666, 0.1666, 0.5639], ["Ga", 0.8339, 0.4989, 0.5642], ["Ga", 0.9992, 0.8342, 0.5628], ["Ga", 0.9985, 0.3316, 0.5618], ["N", 0.0, 0.5, 0.5491], ["N", 0.1667, 0.8333, 0.5491], ["N", 0.0, 0.0, 0.5491], ["N", 0.1667, 0.3333, 0.5491], ["N", 0.3333, 0.6667, 0.5491], ["N", 0.3333, 0.1667, 0.5491], ["N", 0.5, 0.5, 0.5491], ["N", 0.6667, 0.8333, 0.5491], ["N", 0.5, 0.0, 0.5491], ["N", 0.6667, 0.3333, 0.5491], ["N", 0.8333, 0.6667, 0.5491], ["N", 0.8333, 0.1667, 0.5491], ["Ga", 0.0, 0.5, 0.5058], ["Ga", 0.1667, 0.8333, 0.5058], ["Ga", 0.0, 0.0, 0.5058], ["Ga", 0.1667, 0.3333, 0.5058], ["Ga", 0.3333, 0.6667, 0.5058], ["Ga", 0.3333, 0.1667, 0.5058], ["Ga", 0.5, 0.5, 0.5058], ["Ga", 0.6667, 0.8333, 0.5058], ["Ga", 0.5, 0.0, 0.5058], ["Ga", 0.6667, 0.3333, 0.5058], ["Ga", 0.8333, 0.6667, 0.5058], ["Ga", 0.8333, 0.1667, 0.5058], ["N", 0.1667, 0.6667, 0.4916], ["N", 0.3333, 1.0, 0.4916], ["N", 0.1667, 0.1667, 0.4916], ["N", 0.3333, 0.5, 0.4916], ["N", 0.5, 0.8333, 0.4916], ["N", 0.5, 0.3333, 0.4916], ["N", 0.6667, 0.6667, 0.4916], ["N", 0.8333, 1.0, 0.4916], ["N", 0.6667, 0.1667, 0.4916], ["N", 0.8333, 0.5, 0.4916], ["N", 0.0, 0.8333, 0.4916], ["N", 1.0, 0.3333, 0.4916], ["Ga", 0.1667, 0.6667, 0.4483], ["Ga", 0.3333, 1.0, 0.4483], ["Ga", 0.1667, 0.1667, 0.4483], ["Ga", 0.3333, 0.5, 0.4483], ["Ga", 0.5, 0.8333, 0.4483], ["Ga", 0.5, 0.3333, 0.4483], ["Ga", 0.6667, 0.6667, 0.4483], ["Ga", 0.8333, 1.0, 0.4483], ["Ga", 0.6667, 0.1667, 0.4483], ["Ga", 0.8333, 0.5, 0.4483], ["Ga", 0.0, 0.8333, 0.4483], ["Ga", 1.0, 0.3333, 0.4483], ["N", 0.0, 0.5, 0.4341], ["N", 0.1667, 0.8333, 0.4341], ["N", 0.0, 0.0, 0.4341], ["N", 0.1667, 0.3333, 0.4341], ["N", 0.3333, 0.6667, 0.4341], ["N", 0.3333, 0.1667, 0.4341], ["N", 0.5, 0.5, 0.4341], ["N", 0.6667, 0.8333, 0.4341], ["N", 0.5, 0.0, 0.4341], ["N", 0.6667, 0.3333, 0.4341], ["N", 0.8333, 0.6667, 0.4341], ["N", 0.8333, 0.1667, 0.4341], ["Ga", 0.0, 0.5, 0.3909], ["Ga", 0.1667, 0.8333, 0.3909], ["Ga", 0.0, 0.0, 0.3909], ["Ga", 0.1667, 0.3333, 0.3909], ["Ga", 0.3333, 0.6667, 0.3909], ["Ga", 0.3333, 0.1667, 0.3909], ["Ga", 0.5, 0.5, 0.3909], ["Ga", 0.6667, 0.8333, 0.3909], ["Ga", 0.5, 0.0, 0.3909], ["Ga", 0.6667, 0.3333, 0.3909], ["Ga", 0.8333, 0.6667, 0.3909], ["Ga", 0.8333, 0.1667, 0.3909], ["N", 0.1667, 0.6667, 0.3767], ["N", 0.3333, 1.0, 0.3767], ["N", 0.1667, 0.1667, 0.3767], ["N", 0.3333, 0.5, 0.3767], ["N", 0.5, 0.8333, 0.3767], ["N", 0.5, 0.3333, 0.3767], ["N", 0.6667, 0.6667, 0.3767], ["N", 0.8333, 1.0, 0.3767], ["N", 0.6667, 0.1667, 0.3767], ["N", 0.8333, 0.5, 0.3767], ["N", 0.0, 0.8333, 0.3767], ["N", 1.0, 0.3333, 0.3767], ["H", 0.3333, 1.0, 0.3541], ["H", 0.1667, 0.1667, 0.3541], ["H", 0.3333, 0.5, 0.3541], ["H", 0.5, 0.8333, 0.3541], ["H", 0.6667, 0.6667, 0.3541], ["H", 0.6667, 0.1667, 0.3541], ["H", 0.8333, 0.5, 0.3541], ["H", 0.0, 0.8333, 0.3541], ["H", 1.0, 0.3333, 0.3541], ["Ga", 0.9961, 0.5005, 0.0028], ["Ga", 0.164, 0.8324, 0.0012], ["Ga", 0.0021, 0.0017, 0.9983], ["Ga", 0.1685, 0.333, 0.9965], ["Ga", 0.3314, 0.675, 0.002], ["Ga", 0.3325, 0.167, 0.9977], ["Ga", 0.4949, 0.4993, 0.0014], ["Ga", 0.6637, 0.8361, 0.0003], ["Ga", 0.5021, 0.002, 0.0015], ["Ga", 0.6636, 0.3315, 0.0026], ["Ga", 0.8343, 0.6627, 0.0014], ["Ga", 0.8372, 0.1678, 0.9991], ["N", 0.1618, 0.6659, 0.0157], ["N", 0.3329, 0.9999, 0.0135], ["N", 0.1681, 0.1682, 0.0138], ["N", 0.3314, 0.5048, 0.0142], ["N", 0.5008, 0.8366, 0.0159], ["N", 0.4985, 0.3348, 0.0145], ["N", 0.6673, 0.667, 0.0131], ["N", 0.8347, 0.0006, 0.0132], ["N", 0.6702, 0.1677, 0.0158], ["N", 0.8293, 0.4972, 0.016], ["N", 0.9979, 0.8333, 0.014], ["N", 0.0032, 0.3359, 0.0131], ["Ga", 0.1663, 0.6668, 0.0583], ["Ga", 0.3336, 0.0009, 0.057], ["Ga", 0.1672, 0.1673, 0.0565], ["Ga", 0.3321, 0.4999, 0.0572], ["Ga", 0.5005, 0.8342, 0.0582], ["Ga", 0.499, 0.3329, 0.0575], ["Ga", 0.6667, 0.6668, 0.0571], ["Ga", 0.8341, 0.0006, 0.0567], ["Ga", 0.6676, 0.1666, 0.0581], ["Ga", 0.8325, 0.4995, 0.0585], ["Ga", 0.9999, 0.8342, 0.0573], ["Ga", 0.001, 0.333, 0.0568], ["N", 0.0, 0.5, 0.0716], ["N", 0.1667, 0.8333, 0.0716], ["N", 0.0, 0.0, 0.0716], ["N", 0.1667, 0.3333, 0.0716], ["N", 0.3333, 0.6667, 0.0716], ["N", 0.3333, 0.1667, 0.0716], ["N", 0.5, 0.5, 0.0716], ["N", 0.6667, 0.8333, 0.0716], ["N", 0.5, 0.0, 0.0716], ["N", 0.6667, 0.3333, 0.0716], ["N", 0.8333, 0.6667, 0.0716], ["N", 0.8333, 0.1667, 0.0716], ["Ga", 0.0, 0.5, 0.1149], ["Ga", 0.1667, 0.8333, 0.1149], ["Ga", 0.0, 0.0, 0.1149], ["Ga", 0.1667, 0.3333, 0.1149], ["Ga", 0.3333, 0.6667, 0.1149], ["Ga", 0.3333, 0.1667, 0.1149], ["Ga", 0.5, 0.5, 0.1149], ["Ga", 0.6667, 0.8333, 0.1149], ["Ga", 0.5, 0.0, 0.1149], ["Ga", 0.6667, 0.3333, 0.1149], ["Ga", 0.8333, 0.6667, 0.1149], ["Ga", 0.8333, 0.1667, 0.1149], ["N", 0.1667, 0.6667, 0.1291], ["N", 0.3333, 1.0, 0.1291], ["N", 0.1667, 0.1667, 0.1291], ["N", 0.3333, 0.5, 0.1291], ["N", 0.5, 0.8333, 0.1291], ["N", 0.5, 0.3333, 0.1291], ["N", 0.6667, 0.6667, 0.1291], ["N", 0.8333, 1.0, 0.1291], ["N", 0.6667, 0.1667, 0.1291], ["N", 0.8333, 0.5, 0.1291], ["N", 0.0, 0.8333, 0.1291], ["N", 1.0, 0.3333, 0.1291], ["Ga", 0.1667, 0.6667, 0.1724], ["Ga", 0.3333, 1.0, 0.1724], ["Ga", 0.1667, 0.1667, 0.1724], ["Ga", 0.3333, 0.5, 0.1724], ["Ga", 0.5, 0.8333, 0.1724], ["Ga", 0.5, 0.3333, 0.1724], ["Ga", 0.6667, 0.6667, 0.1724], ["Ga", 0.8333, 1.0, 0.1724], ["Ga", 0.6667, 0.1667, 0.1724], ["Ga", 0.8333, 0.5, 0.1724], ["Ga", 0.0, 0.8333, 0.1724], ["Ga", 1.0, 0.3333, 0.1724], ["N", 0.0, 0.5, 0.1865], ["N", 0.1667, 0.8333, 0.1865], ["N", 0.0, 0.0, 0.1865], ["N", 0.1667, 0.3333, 0.1865], ["N", 0.3333, 0.6667, 0.1865], ["N", 0.3333, 0.1667, 0.1865], ["N", 0.5, 0.5, 0.1865], ["N", 0.6667, 0.8333, 0.1865], ["N", 0.5, 0.0, 0.1865], ["N", 0.6667, 0.3333, 0.1865], ["N", 0.8333, 0.6667, 0.1865], ["N", 0.8333, 0.1667, 0.1865], ["Ga", 0.0, 0.5, 0.2298], ["Ga", 0.1667, 0.8333, 0.2298], ["Ga", 0.0, 0.0, 0.2298], ["Ga", 0.1667, 0.3333, 0.2298], ["Ga", 0.3333, 0.6667, 0.2298], ["Ga", 0.3333, 0.1667, 0.2298], ["Ga", 0.5, 0.5, 0.2298], ["Ga", 0.6667, 0.8333, 0.2298], ["Ga", 0.5, 0.0, 0.2298], ["Ga", 0.6667, 0.3333, 0.2298], ["Ga", 0.8333, 0.6667, 0.2298], ["Ga", 0.8333, 0.1667, 0.2298], ["N", 0.1667, 0.6667, 0.244], ["N", 0.3333, 1.0, 0.244], ["N", 0.1667, 0.1667, 0.244], ["N", 0.3333, 0.5, 0.244], ["N", 0.5, 0.8333, 0.244], ["N", 0.5, 0.3333, 0.244], ["N", 0.6667, 0.6667, 0.244], ["N", 0.8333, 1.0, 0.244], ["N", 0.6667, 0.1667, 0.244], ["N", 0.8333, 0.5, 0.244], ["N", 0.0, 0.8333, 0.244], ["N", 1.0, 0.3333, 0.244], ["H", 0.3333, 1.0, 0.2665], ["H", 0.1667, 0.1667, 0.2665], ["H", 0.3333, 0.5, 0.2665], ["H", 0.5, 0.8333, 0.2665], ["H", 0.6667, 0.6667, 0.2665], ["H", 0.6667, 0.1667, 0.2665], ["H", 0.8333, 0.5, 0.2665], ["H", 0.0, 0.8333, 0.2665], ["H", 1.0, 0.3333, 0.2665], ["Tm", 0.4841, 0.6173, 0.8795], ["O", 0.7091, 0.8188, 0.6606], ["B", 0.4401, 0.8758, 0.8373], ["O", 0.4146, 0.5039, 0.833], ["O", 0.123, 0.4419, 0.6512], ["Tm", 0.4003, 0.8315, 0.7244], ["O", 0.4521, 0.3671, 0.7018], ["Tm", 0.7719, 0.5235, 0.8826], ["O", 0.3761, 0.9552, 0.758], ["O", 0.8548, 0.7647, 0.9008], ["O", 0.5512, 0.0472, 0.9611], ["Tm", 0.4861, 0.4146, 0.7487], ["O", 0.2623, 0.5357, 0.8648], ["O", 0.6449, 0.8348, 0.9605], ["O", 0.6355, 0.2991, 0.9], ["B", 0.8866, 0.1776, 0.6866], ["O", 0.4097, 0.6114, 0.9245], ["O", 0.8275, 0.7911, 0.7023], ["O", 0.4246, 0.6149, 0.7325], ["O", 0.6375, 0.8164, 0.9], ["O", 0.9291, 0.5784, 0.9176], ["O", 0.1564, 0.1431, 0.8408], ["Tm", 0.2978, 0.2758, 0.8082], ["O", 0.8988, 0.194, 0.8482], ["B", 0.2547, 0.7851, 0.948], ["O", 0.4773, 0.5013, 0.9597], ["O", 0.8267, 0.1724, 0.6609], ["O", 0.7448, 0.4624, 0.8342], ["Tm", 0.8092, 0.7516, 0.7494], ["O", 0.8456, 0.6925, 0.7937], ["B", 0.0489, 0.0823, 0.6882], ["Tm", 0.5833, 0.2223, 0.8145], ["Tm", 0.0728, 0.8302, 0.9147], ["O", 0.1481, 0.8, 0.9604], ["O", 0.4387, 0.9711, 0.6596], ["O", 0.6941, 0.2882, 0.7149], ["B", 0.302, 0.5275, 0.8365], ["O", 0.5241, 0.3768, 0.7962], ["O", 0.5905, 0.6477, 0.7709], ["Tm", 0.5148, 0.8741, 0.9287], ["O", 0.2869, 0.3782, 0.7678], ["O", 0.5395, 0.986, 0.8214], ["O", 0.0945, 0.1652, 0.9191], ["O", 0.7154, 0.6806, 0.8581], ["B", 0.3053, 0.9116, 0.6701], ["Tm", 0.1455, 0.6423, 0.8511], ["O", 0.5999, 0.5242, 0.9056], ["O", 0.1897, 0.0344, 0.8955], ["O", 0.1791, 0.8314, 0.6559], ["O", 0.0164, 0.1874, 0.6914], ["O", 0.8787, 0.9327, 0.8641], ["O", 0.012, 0.3817, 0.7652], ["O", 0.6455, 0.3282, 0.6621], ["O", 0.1001, 0.1034, 0.7809], ["O", 0.9403, 0.3179, 0.8938], ["B", 0.9092, 0.5659, 0.947], ["O", 0.837, 0.6859, 0.6602], ["O", 0.3059, 0.8493, 0.8392], ["O", 0.4822, 0.7995, 0.8546], ["O", 0.2921, 0.4287, 0.6802], ["Tm", 0.6906, 0.7042, 0.9339], ["O", 0.2818, 0.8131, 0.919], ["O", 0.9845, 0.605, 0.8154], ["B", 0.423, 0.437, 0.6807], ["Tm", 0.0495, 0.8462, 0.692], ["Tm", 0.2262, 0.5297, 0.7664], ["Tm", 0.008, 0.3392, 0.9359], ["Tm", 0.6944, 0.9836, 0.8613], ["O", 0.6501, 0.1838, 0.8574], ["O", 0.9357, 0.4336, 0.8511], ["B", 0.696, 0.1678, 0.7153], ["O", 0.4243, 0.1798, 0.7449], ["Tm", 0.9872, 0.1435, 0.747], ["O", 0.234, 0.5499, 0.8137], ["O", 0.0237, 0.1878, 0.9662], ["O", 0.7367, 0.9143, 0.8179], ["O", 0.8277, 0.1742, 0.7139], ["O", 0.0134, 0.9742, 0.956], ["O", 0.0703, 0.7662, 0.8705], ["O", 0.6464, 0.2963, 0.9613], ["O", 0.3225, 0.1467, 0.6606], ["O", 0.9698, 0.4982, 0.9617], ["O", 0.8721, 0.1686, 0.7867], ["B", 0.6318, 0.1837, 0.887], ["O", 0.8337, 0.3544, 0.8017], ["B", 0.0702, 0.6867, 0.7311], ["Tm", 0.4862, 0.3205, 0.9291], ["O", 0.6125, 0.065, 0.9018], ["B", 0.968, 0.7159, 0.8058], ["B", 0.908, 0.3072, 0.7849], ["O", 0.3315, 0.6543, 0.6631], ["B", 0.2508, 0.5133, 0.6666], ["O", 0.8108, 0.9465, 0.7536], ["B", 0.4741, 0.0974, 0.7575], ["B", 0.9222, 0.3077, 0.864], ["B", 0.7811, 0.7661, 0.6738], ["B", 0.3669, 0.5172, 0.9467], ["O", 0.5767, 0.0411, 0.7152], ["O", 0.325, 0.2837, 0.8989], ["O", 0.7992, 0.2004, 0.9587], ["O", 0.0487, 0.7937, 0.743], ["Tm", 0.955, 0.0639, 0.8219], ["O", 0.2311, 0.4425, 0.9572], ["O", 0.343, 0.7585, 0.9648], ["Tm", 0.1998, 0.9752, 0.8479], ["O", 0.0216, 0.0016, 0.663], ["Tm", 0.2023, 0.9831, 0.7717], ["Tm", 0.7616, 0.4907, 0.6957], ["Tm", 0.4702, 0.1767, 0.6926], ["B", 0.2063, 0.1626, 0.903], ["B", 0.5038, 0.6843, 0.7564], ["O", 0.8368, 0.6285, 0.96], ["O", 0.1822, 0.673, 0.7389], ["B", 0.8689, 0.4601, 0.8245], ["O", 0.4776, 0.7853, 0.767], ["O", 0.0773, 0.8499, 0.8084], ["Tm", 0.6615, 0.9759, 0.7829], ["O", 0.5987, 0.1458, 0.7717], ["O", 0.9875, 0.624, 0.7066], ["O", 0.5209, 0.5127, 0.66], ["O", 0.2882, 0.9245, 0.6999], ["O", 0.6993, 0.5403, 0.7343], ["B", 0.0483, 0.1051, 0.9465], ["Tm", 0.6419, 0.5837, 0.8145], ["B", 0.665, 0.1817, 0.9581], ["O", 0.088, 0.0444, 0.7136], ["O", 0.331, 0.1836, 0.9587], ["O", 0.3452, 0.1051, 0.8101], ["B", 0.8164, 0.801, 0.8738]]}, "definitions": "The barrier for holes is the channel's valence edge less the insulator's, and that for electrons is the insulator's conduction edge less the channel's. By our own rule, the glass's valence edge passes over one filled level for every 20 anions, which in oxides usually puts it 0.2 to 0.7 eV under the highest, and with nitrogen can put it further. Its conduction edge passes over up to as many empty levels that are spread over fewer than ten atoms.", "run_times": ["r²SCAN and HSE06 on the channel's crystal in our DFT code (4 atoms): 11 s on 16 vCPUs (Intel Xeon).", "melt, quench and vibrations of the glass with PET-MAD, 6 runs (110 atoms): 1,447 to 2,064 s each on 4 vCPUs (AMD EPYC, Intel Xeon).", "r²SCAN relaxation of the glass in our DFT code, 6 runs (110 atoms): 179 to 534 s each on 16 vCPUs (AMD EPYC).", "levels of the glass in our DFT code, once with HSE06 and twice with dielectric-dependent PBE0, 6 runs (110 atoms): 210 to 608 s each on 16 vCPUs (AMD EPYC, Intel Xeon).", "melt and quench of the insulator on the channel with PET-MAD, 10 runs (297 atoms): 772 to 1,518 s each on 16 vCPUs (AMD EPYC, Intel Xeon).", "r²SCAN relaxation of the stack in our DFT code, 10 runs (387 atoms): 386 to 984 s each on 16 vCPUs (AMD EPYC, Intel Xeon)."]}